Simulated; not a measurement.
{"formula": "La3BiO", "space_group": "Pm-3m", "property": "electric field gradients and quadrupole couplings", "method": {"name": "r²SCAN+rVV10", "program": "our DFT code", "known_error": "In our tests on 74 crystals, 83 quadrupole couplings of various elements lay typically 10% from the measured ones, and within 25% four times in five, though small ones can be far off."}, "notes": ["The gradients are for atoms at rest. Vzz is the tensor's principal value of largest size. A coupling is the size of eQVzz/h, for the isotope's tabulated quadrupole moment Q (Stone, IAEA, INDC(NDS)-0833, 2021).", "Spin–orbit coupling is left out, which can move the gradients at and beside Bi. In our tests it moved some heavy elements' by next to nothing, and Bi's in Bi₂Se₃ by over half."], "structure": {"cell": {"a": 5.046}, "sites": [["La", "3c", 0, 0.5, 0.5], ["Bi", "1a", 0, 0, 0], ["O", "1b", 0.5, 0.5, 0.5]], "relaxed_in": "r²SCAN+rVV10", "starting_structure": "a calculated one from the Alexandria database"}, "values": {"sites": {"La": {"Vzz_1e21_V_per_m2": -16.5, "asymmetry": 0.0, "Vzz_axis": "along ⟨100⟩ (towards a neighbouring O)", "isotope": "139La", "quadrupole_coupling_size_MHz": 82.3, "highest_NQR_line_MHz": 17.6}, "Bi": {"Vzz_1e21_V_per_m2": 0.0}, "O": {"Vzz_1e21_V_per_m2": 0.0}}}, "ground_state": {"method": "r²SCAN+rVV10", "program": "our DFT code", "energy_above_hull_meV_per_atom": 98, "magnetic_order": "none"}, "repeats": [{"of": "a calculation of field gradients", "report": ["Electric field gradients at La, by VASP in r²SCAN+rVV10, for the crystal at rest. Vzz is the tensor's principal value of largest size, in 10²¹ V/m², and η its asymmetry. C_Q is the size of eQVzz/h, for ¹³⁹La, which has spin 7/2 and Q = +206 mb. Every atom is held where it was in our DFT code's calculation of the field gradients.", "La: Vzz = −16.4 along ⟨100⟩ (towards a neighbouring O) and η = 0, so ¹³⁹La has C_Q = 81.7 MHz and its highest NQR line at 17.5 MHz.", "Among this site's atoms, Vzz lies along 3 different directions.", "Vzz at other sites: Bi 0 by symmetry, O 0 by symmetry.", "Spin–orbit coupling is left out, which can move the gradients at and beside Bi.", "In our tests in r²SCAN, gradients of over 10²¹ V/m² differed between the two codes by 2.5% in the median, and by 14% or more at one site in ten.", "The number of sites follows from the structure, which the repeat holds, so it isn't checked."]}], "notes_on_the_results": {"notes": ["Among the atoms of La, Vzz lies along 3 different directions."]}, "run_times": {"this_property": ["Our DFT code, r²SCAN+rVV10 single point with electric field gradients, 2 runs (5 atoms): 12 s (1,458 k-points) and 16 s (3,456 k-points) on 4 vCPUs (AMD EPYC)."]}}